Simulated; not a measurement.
{"fragment": "SiH3SiH2SiH2", "formula": "Si3H7", "face": "hexagonal MoSi₂(10-11)", "about": "Part of a network of reactions for the thermal atomic layer deposition of MoSi2 on itself. The slab was cut from the crystal at rev-vdW-DF2's lattice (a = 4.612, c = 6.600 Å), and is 6.8 Å thick, with its lowest 45% of atoms held and Si outermost. In rev-vdW-DF2 it had the lowest surface energy, by only 0.7%, of 24 endings of 6 low-index faces that aren't polar, each in its smallest cell, at chemical potentials midway between those of the film's equilibria with its two neighbouring solids. In rev-vdW-DF2's tests of this slab with Cl, CO and an adatom, a finer k-mesh than the energies' moved an energy of adsorption by up to 0.02 eV (1.5%), a wider cell (where the site was the same) by 0.02 eV (1.3%), and more held layers by 0.03 eV (2.0%), where the percentages are of those energies' mean size. The solid MoSi2 of a cycle's reactions is the usual form, against which this one's static energy is +0.028 eV an atom in rev-vdW-DF2. The film is taken to be this form of the crystal, though it may grow in another, or be amorphous.", "method": "Plane-wave PAW DFT. rev-vdW-DF2 made the structures and vibrations, from starts that learned potentials proposed, and r²SCAN+rVV10, optB88-vdW and RPBE are single points on those structures. optB88-vdW is close kin to rev-vdW-DF2, so their agreement shows little, and RPBE has no dispersion, so it binds large fragments too weakly. A star marks what is adsorbed. Each fragment is alone in its cell on a clean face, where a film that grows is crowded and rough. Energies are electronic, with no zero-point energy unless they say so. The slab is Mo18Si42, with its lowest 27 atoms held, in a cell of 1.07 nm² by 25 Å, with a dipole correction. Its k-mesh is 2×2 shifted for structures and 3×3 for energies, which are extrapolated from a Gaussian smearing of 0.2 eV. Each energy had a search for lower electronic states. rev-vdW-DF2's also tested for a magnet, and the other methods have spin only where it found one. Free molecules and solids were relaxed in rev-vdW-DF2 too, in cells and meshes of their own, and each method has one cutoff for them and the slab. Atoms count as bonded within 1.22 times the sum of their covalent radii plus 0.1 Å, and hollows of different stacking aren't told apart. Wavenumbers are with the slab held still, so by the reduced mass the stretch of a bond to one of its atoms is too low, by up to about half where that atom is much the lighter.", "search": "The learned potential PET-MAD relaxed 112 starts, which were made by docking it at random sites. It then tried 64 changes to the lowest. Another learned potential relaxed 144 more starts. DFT relaxed 6 of the proposed structures.", "known_errors": ["Against 9 binding energies of H, O and small molecules on Ru, Rh and Ir, derived from measurements, the mean absolute error was 0.33 eV (29% of the mean size) in rev-vdW-DF2, 0.49 (43%) in r²SCAN+rVV10, 0.33 (29%) in optB88-vdW and 0.29 (25%) in RPBE. In rev-vdW-DF2, all of them were too strong. RPBE's error is mostly that of NH₃ and two alkanes, which it binds too weakly or not at all. In rev-vdW-DF2, 7 differences between them of over 0.2 eV (0.61 on average) were 25% off, and 100% had the right sign. So rev-vdW-DF2 missed our pass mark (0.2 eV and 25%, with differences under 50% off and 85% right in sign). Trends between faces are barely tested. No measured case had a halogen, a precursor or a large ligand, or was on Mo or a compound.", "A random 75 early fragments were searched again, about three times as hard and from another seed. In rev-vdW-DF2 that found a state over 0.1 eV lower (3% of a mean formation energy) in 6 of them, by at most 0.8 eV. The larger ones among them had had about 50 to 65 starts on PET-MAD, where later ones have 112."], "first_starts_that_became_something_else_on_PET-MAD": {"SiH3SiH2SiH* + H*": 14, "SiH2SiH2SiH2* + H*": 7, "SiH3SiHSiH2* + H*": 4, "SiH3SiH2Si* + 2 H*": 2, "others": 4}, "formation_energy_eV": {"reaction": "3 SiH4(g) → SiH3SiH2SiH2* + 2.5 H2(g)", "rev-vdW-DF2": -1.15, "r²SCAN+rVV10": -1.24, "optB88-vdW": -0.97, "RPBE": 0.05, "range": "1.29 eV, 151% of their mean size (0.27 eV without RPBE)", "signs": "differ, but only by RPBE's"}, "in_rev-vdW-DF2": {"bonded": "Si to 1 Si; Si to 1 Mo and 1 Si; H to 1 Mo and 1 Si; H to 1 Si", "bonds_to_the_slab_Å": {"Si1–Si(s)": [2.39], "Si4–Si(s)": [2.53], "Si4–Mo(s)": [2.58], "H5–Si(s)": [1.72], "H5–Mo(s)": [1.94], "H6–Si(s)": [1.81]}, "own_bonds_Å": {"Si1–H2": 1.51, "Si1–H3": 1.5, "Si1–Si4": 2.41, "Si4–H6": 1.64, "Si4–Si7": 2.37, "Si7–H8": 1.49, "Si7–H9": 1.49, "Si7–H10": 1.5}, "bader_charge_e": -0.58, "bader_charges_e": {"Si1": 1.33, "Si4": 0.42, "Si7": 2.01}, "work_function_eV": {"clean": 5.07, "with_it": 4.76}, "d_band_centre_of_the_bonded_atoms_when_clean_eV": -0.1, "largest_move_of_a_slab_atom_Å": 0.57, "wavenumbers_cm-1": "58 76 108 125 127 180 212 273 365 380 427 464 486 559 573 612 634 813 855 864 899 912 981 1081 1471 2050 2111 2136 2152 2161", "poses_and_their_eV_above_it_on_the_structures_mesh": [["Si to 1 Si; Si to 1 Mo and 1 Si; H to 1 Mo and 1 Si; H to 1 Si", 0.0], ["Si to 1 Mo and 1 Si; H to 1 Mo", 0.17], ["Si to 1 Mo and 1 Si; H to 1 Mo", 0.2]], "structure_Å": "Si1 0.00 0.00 1.56; H2 -1.04 0.01 2.66; H3 1.19 -0.76 2.06; Si4 0.54 2.32 1.20; H5 -1.24 2.39 0.32; H6 2.17 2.38 1.20; Si7 0.07 3.64 3.11; H8 -1.34 4.13 3.01; H9 1.00 4.80 3.22; H10 0.20 2.78 4.33; Si(s) -0.90 -0.95 -0.44; Mo(s) -0.19 3.12 -1.14; Si(s) 2.30 2.41 -0.60; Si(s) -2.78 1.66 0.09"}, "doubts": ["Some of these results are doubtful; see the notes after them."], "notes_on_the_results": {"doubts": ["It is 0.17 eV higher in rev-vdW-DF2 in the lowest pose found with no bond past the usual limit.", "In DFT 3 of its 6 starts didn't stay whole, and the lowest of those became SiH3SiH2SiH* + H*, so this minimum may be a high and short-lived one, whose energy is no guide to how strongly the face binds it."]}, "run_times": ["a search for a fragment's poses with the learned potential PET-MAD (70 atoms): 483 s on 16 vCPUs (AMD EPYC).", "relaxations with a learned potential, and not DFT (70 atoms): 19 s on one shared H100.", "rev-vdW-DF2 relaxation of a slab, 7 runs (60 to 70 atoms): 35 to 238 s each on 16 vCPUs (AMD EPYC, Intel Xeon).", "rev-vdW-DF2 single point on a slab, with a search for lower electronic states, 3 runs (60 to 70 atoms): 21 to 159 s each on 16 vCPUs (AMD EPYC, Intel Xeon).", "r²SCAN+rVV10 single point on a slab, with a search for lower electronic states, 2 runs (60 to 70 atoms): 87 to 94 s each on 16 vCPUs (AMD EPYC, Intel Xeon).", "optB88-vdW single point on a slab, with a search for lower electronic states, 2 runs (60 to 70 atoms): 23 to 38 s each on 16 vCPUs (AMD EPYC, Intel Xeon).", "RPBE single point on a slab, with a search for lower electronic states, 2 runs (60 to 70 atoms): 32 to 33 s each on 16 vCPUs (Intel Xeon).", "rev-vdW-DF2 force constants of an adsorbate by finite differences in the DFT code, 2 runs (70 atoms): 197 to 251 s each on 16 vCPUs (AMD EPYC)."]}